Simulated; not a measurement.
{"formula": "Y2CoSi", "space_group": "Amm2", "property": "magnetocrystalline anisotropy and orbital moments", "method": {"name": "r²SCAN with spin–orbit coupling, in the projected form, by second variation, summed by tetrahedra", "program": "dft", "known_error": "On 20 ferromagnetic metals in our tests, given their measured structures and orders, it had the measured easy direction for 16 and the anisotropy constant within a factor of two for 10, but another order can reverse its sign. r²SCAN has no unique form for spins that can tilt. On 60 random magnets with small cells, in the DFT code but with smearing, older PAW data and coarser k-meshes, the spin–orbit part in its multicollinear form, which we trust less, differed from the projected form's by a median of 21%, and had the other sign for 6. In the projected form, second variation came within 10% of self-consistent runs for 56 of the 58 of those that had both."}, "notes": ["The anisotropy is for 0 K, and includes the dipolar energy. We haven't tested the orbital moments against measurements.", "An element's sites are numbered as they come in the structure.", "The remaining notes are on the crystal's structure and ground state.", "r²SCAN puts the magnetic metals Cr, Fe and Co too low in energy beside many of their compounds, so one that has been made can seem unstable, most of all where that element is among its competing phases.", "r²SCAN can give a metal moments that are too large, or that the real one lacks, and can choose the wrong order."], "structure": {"cell": {"a": 4.012, "b": 4.008, "c": 10.781}, "sites": [["Y", "2a", 0, 0, 0], ["Y", "2b", 0.5, 0, 0.2794], ["Co", "2a", 0, 0, 0.7065], ["Si", "2b", 0.5, 0, 0.574]], "relaxed_in": "r²SCAN", "starting_structure": "a calculated one from the Open Quantum Materials Database"}, "values": {"anisotropy_constant_MJ_per_m3": 0.29, "anisotropy_energy_meV_per_magnetic_atom": 0.16, "easy_axis": "c", "hard_axis": "b", "direction_is_clear_of_the_k_point_error": true, "spin_magnetisation_T": 0.12, "orbital_moments_μB": {"spins along c": {"Y1": -0.003, "Y2": -0.016, "Co": 0.092, "Si": 0.001}, "spins along a": {"Y1": -0.007, "Y2": -0.006, "Co": 0.078, "Si": 0.003}}}, "ground_state": {"method": "r²SCAN", "program": "dft", "energy_above_hull_meV_per_atom": 73, "magnetic_order": "ferromagnetic"}, "notes_on_the_results": {"notes": ["Spin–orbit coupling is added to the collinear state by second variation. In r²SCAN the spin moments within atomic spheres are Y1 −0.08, Y2 −0.15, Co 1.52 μB.", "The easiest direction is c. Spins along a cost 0.158 meV per magnetic atom more, and along b, the hardest, 0.494. The barrier between the first two is K = 0.293 MJ/m³, to within about 0.036 from the k-points and how they are summed.", "In meV per magnetic atom, the energy along a less that along c is made of +0.122 from spin–orbit coupling in second variation with smearing, +0.038 from removing the smearing and −0.002 from the dipolar fields between the atoms (without a sample's shape). Half the change in each element's spin–orbit energy is Y −0.010, Co +0.130, Si +0.003. That splits what two elements cause together equally between them, and would add up to the first part if second order were exact.", "Orbital moments are means over a site's atoms, projected on orthogonalised (Löwdin) atomic orbitals, in second variation, and positive where parallel to the atom's spin.", "The anisotropy field 2|K|/M would be 6.3 T and the hardness 5.20, but no field, magnetic hardness or energy product is given as a value where μ₀M is under 0.2 T.", "The dipolar part is summed over the spin density of the run without spin–orbit coupling. It leaves out each atom's field on itself, taking an atom to be all the points that lie nearest to it. With touching spheres as the atoms, it would be −0.003 meV per magnetic atom, in place of −0.002.", "In its projected form, r²SCAN sees the spin density only along the direction that is being tested, so a tilt of the spins away from that direction has no exchange field.", "The finest k-mesh has 14,580 points. The directions' energies are summed on it by tetrahedra, which have no smearing but converge more slowly with the k-mesh. The density, the spin and orbital moments and the elements' shares have a Gaussian smearing of 0.1 eV. The PAW data and the cutoff, of 561 eV, are the defaults of the DFT code."]}, "run_times": {"this_property": ["r²SCAN single point (4 atoms, 540 k-points, spin-polarised): 34 s on 4 vCPUs (Intel Xeon).", "NumPy and SciPy, dipolar sum over the spin density: 2 s on 4 vCPUs (Intel Xeon).", "r²SCAN single point with force-theorem magnetic anisotropy, continued from the converged state, 2 runs (4 atoms, 540 k-points, spin-polarised): 3.2 min (4,320-point k-mesh for the non-self-consistent bands) and 7.1 min (14,580-point k-mesh for the non-self-consistent bands) on 4 vCPUs (Intel Xeon).", "Together these used 44 vCPU-minutes."]}}